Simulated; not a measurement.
{"property": "charge levels of a point defect", "host": "silicon", "formula": "Si", "space_group": "Fd-3m", "defect": "an interstitial O", "symbol": "O_i", "method": "The defects' values and the gaps are calculated by DFT, and not measured. The main ones are the hybrid HSE06's, with r²SCAN's beside them where those were obtained. The program is the DFT code, a plane-wave PAW code, at 420 eV, with one mean-value k-point in each supercell. In every functional the cell is held at r²SCAN's lattice, and the host's sites and the distances between them are r²SCAN's. At each charge r²SCAN relaxed many starts in the small cell (sites, bonds made or broken, spins and random moves), and the best of those in the main cell. HSE06 then relaxed the best few at the charges that might be stable, with further starts where a carrier might settle on one atom. In the main cell the lowest states' energies add r²SCAN's change from that k-point to a 2×2×2 mesh. Charged cells have Kumagai and Oba's correction (Phys. Rev. B 89, 195205), by our own code, with the static permittivity. Band edges are the perfect crystal's in the same functional, a hybrid's from a coarse mesh plus r²SCAN's change to a fine one, and they aren't shifted to the measured gap. As a check of the size, r²SCAN's lowest structures were relaxed again in the large cell. There is no spin–orbit coupling, dispersion term or vibrational energy. Each run's spin is collinear and fixed. Open shells with no net spin were tried only on dangling bonds in a covalent crystal, or where some moments had turned over by themselves. Holes on separate anions were mostly tried only with parallel spins, so their net spin is undecided.", "known_error": "Against 60 measured levels of pairs, most of them in Si and none a deep one in an oxide, this method's HSE06 missed by 0.09 eV on average and by at most 0.42, so close levels or spins may be in the wrong order, and 14 of the 60 came out metastable or at or beyond a band's edge. Against 18 measured binding energies HSE06 missed by 0.21 eV on average and by at most 0.74, nearly always binding too strongly. Other functionals' values weren't checked against measurements. Levels in wide-gap oxides and nitrides are probably less sure, since they move with the share of exact exchange. The large cell moved about 95% of r²SCAN's levels and bindings by 0.09 eV or less, though it tends to move a layered host's further. Searching 61 defects again, with three times the random moves, found a lower state in HSE06 for 5 of them, by 0.2 to 0.5 eV, and at 7 of 183 stable charges.", "definitions": "Each charge has the lowest sites, shape and spin that were found for it, so a level may join states on unlike sites. Levels are thermodynamic. Stable charges, structures and unlabelled values are HSE06's. A level at or just beyond an edge is of a localised state, and may lie inside the real gap, above all where HSE06's is too narrow. Another functional's values are for the same charges, from its own valence band, and may lie outside its own gap. They're left out where no such state was obtained in it, or its lowest isn't counted. A state isn't counted if a carrier has over 30% of its weight spread on the far half of the atoms, so shallow, hydrogen-like levels are missing, and such a donor or acceptor shows as charged across the gap. Nor is one in which the host breaks down at an extreme charge, by joining its anions with more holes than the parts bring or by further atoms leaving their sites, though most that have a milder charge's shape do count, as do most pairs with v_O at +2. Such states weren't searched in full. A state's energy is its cell's less the perfect cell's, with its electrons exchanged at the valence band's top and no reservoir for its atoms. Its nearest atoms are in Å from its middle. An atom's moment is the spin in its share of the cell, which can be a neighbour's dangling bond's. A small v is a vacancy.", "notes_with_values_in_HSE06_unless_they_name_another_method": [], "band_gap_eV": {"HSE06": 1.14, "r2SCAN": 0.77}, "stable_charges_in_HSE06": [0], "charge_transition_levels": [], "states": [{"method": "HSE06, with r²SCAN's change to the finer mesh in its energy", "charge": 0, "stable_for_fermi_levels_eV": [0.0, 1.14], "net_spin_μB": 0, "structure": "One O lies between the sites, with 2 Si at 1.61 Å. Of the host's other atoms, these have drawn apart: Si–Si from 2.36 to 3.20 Å.", "energy_eV": {"HSE06": -567.232}, "of_which_Kumagai_Oba_correction_eV": 0, "nearest_atoms": ["O 0.00 0.00 0.00", "Si -1.01 0.94 0.83", "Si 0.84 -0.91 -1.03", "Si 2.06 -2.15 0.52", "Si 0.54 2.17 2.05", "Si -2.25 -0.63 2.03", "Si 2.04 0.66 -2.26", "Si -0.75 -2.11 -2.24", "Si -2.23 2.14 -0.76"]}], "search": {"charges_tried": [-2, -1, 0, 1, 2], "r2SCAN_relaxations_in_the_small_cell": 233, "r2SCAN_relaxations_in_the_main_cell": 7, "HSE06_relaxations": 1}, "host_crystal": {"lattice": "relaxed in r²SCAN", "primitive_cell_Å": ["0.0000 2.7221 -2.7221", "-2.7221 -2.7221 0.0000", "0.0000 2.7221 2.7221"], "atoms_Å": ["Si -2.0415 0.6805 -2.0416", "Si -0.6805 2.0416 2.0416"], "static_permittivity_in_r2SCAN_xx_yy_zz": [11.7, 11.7, 11.7], "supercells": {"small": {"atoms": 64, "nearest_image_Å": 10.9}, "main": {"atoms": 216, "nearest_image_Å": 16.3, "matrix": [[-3, -6, -3], [-3, 0, 3], [-3, 0, -3]], "k_point": [0.23, -0.23, -0.25]}, "large": {"atoms": 512, "nearest_image_Å": 21.8}}}, "run_times": ["search of many r²SCAN relaxations, four at a time, in the small cell, 5 runs (65 atoms): 372 to 1,113 s each on 16 vCPUs (AMD EPYC).", "r²SCAN relaxation, in the main cell, 8 runs: 70 to 299 s each on 8 vCPUs (AMD EPYC).", "HSE06 band edges, in the primitive cell (2 atoms): 7 s on 32 vCPUs (AMD EPYC).", "r²SCAN band edges, in the primitive cell, 2 runs (2 atoms): 6 to 14 s each on 32 vCPUs (AMD EPYC).", "HSE06 relaxation, in the main cell, 2 runs: 7 to 9 s each on one H100.", "r²SCAN single point, in the main cell on 2×2×2 k-points, 3 runs: 87 to 127 s each on 16 vCPUs (AMD EPYC).", "r²SCAN single point, in the main cell: 64 s on 8 vCPUs (AMD EPYC).", "r²SCAN relaxation, in the large cell: 113 s on 32 vCPUs (AMD EPYC).", "r²SCAN relaxation, in the large cell: 10 s on one H100."]}